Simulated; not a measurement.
{"formula": "Tl2Ag2PaSe4", "space_group": "C2/m", "property": "electric field gradients and quadrupole couplings", "method": {"name": "r²SCAN+rVV10", "program": "dft", "known_error": "In our tests on 74 crystals, none a known magnet or with a U, 83 quadrupole couplings lay typically 10% from the measured ones, but small ones can be far off, and in four salts with nearly degenerate d orbitals Fe's Mössbauer splittings were mostly 1.6 to 3 times too large."}, "notes": ["The gradients are for atoms at rest. Vzz is the tensor's principal value of largest size. A site's number counts its element's sites in the structure's order.", "Spin–orbit coupling is left out, which can move the gradients at and beside Tl and Pa. In our tests it moved some heavy elements' by next to nothing, and Bi's in Bi₂Se₃ by over half.", "We haven't compared a gradient at Tl with measurement, so the known error doesn't cover it.", "The gradients are those of the magnetic state, whose order, uneven filling of the orbitals or slight distortion can give a site a gradient or an asymmetry that the structure's symmetry forbids. Where it makes a site's atoms differ, the largest is given.", "The remaining notes are on the crystal's structure and ground state.", "Few compounds of Pa have been made, so a missing competing phase is likelier than usual.", "A partly filled 5f shell has several states in r²SCAN, and a calculation can end in one that is up to 0.1 eV per atom above the lowest, with another gap and another ranking of the magnetic orders.", "r²SCAN puts the filled 5f levels of protactinium too high and the empty ones too low, so the real gap may be much wider than r²SCAN's.", "The ground state's band edges weren't searched for again with spin–orbit coupling, so its gap with that may be too wide. The ground state's two gaps alone don't show whether spin–orbit coupling has inverted the bands.", "With spin–orbit coupling a gap in r²SCAN+rVV10 is usually too narrow, unless the bands are inverted, so it needn't be nearer the real one than the gap without.", "r²SCAN+rVV10 can choose the wrong magnetic order, or give one to a crystal that really has none."], "caution": "The crystal's structure or ground state is in some doubt; see the notes after the results.", "structure": {"cell": {"a": 14.455, "b": 4.286, "c": 9.461, "beta": 126.67}, "sites": [["Tl", "4i", 0.3721, 0, 0.2957], ["Ag", "4i", 0.3079, 0, 0.6265], ["Pa", "2a", 0, 0, 0], ["Se", "4i", 0.0725, 0, 0.3575], ["Se", "4i", 0.3445, 0, 0.9378]], "relaxed_in": "r²SCAN+rVV10", "starting_structure": "a calculated one, made by putting other elements into a structure from the Materials Project or the Crystallography Open Database and relaxing it with the learned potential PET-OMat"}, "values": {"sites": {"Tl": {"Vzz_1e21_V_per_m2": 3.49, "asymmetry": 0.73}, "Ag": {"Vzz_1e21_V_per_m2": -1.59, "asymmetry": 0.79, "Vzz_axis": "along b"}, "Pa": {"Vzz_1e21_V_per_m2": null}, "Se1": {"Vzz_1e21_V_per_m2": -13.0, "asymmetry": 0.74}, "Se2": {"Vzz_1e21_V_per_m2": 9.48, "asymmetry": 0.0}}}, "ground_state": {"method": "r²SCAN+rVV10", "program": "dft", "energy_above_hull_meV_per_atom": 0, "magnetic_order": "antiferromagnetic"}, "notes_on_the_results": {"notes": ["In 10²¹ V/m², Vzz comes out as +13.9 (asymmetry 0.40) at Pa. That isn't given as a value, since the f shell may be partly filled, and this calculation can't be relied on for which of its orbitals are filled.", "By Löwdin's projections, Ag's d orbitals hold 9.86 electrons, and dxy + dx²−y² − (dxz + dyz)/2 − dz² is 0.00, with z along the axis of Vzz. These counts move charge from anions to cations, so they compare only between sites with like neighbours, and to about 0.03 electron. A positive imbalance makes Vzz more positive, but uneven p orbitals, which aren't counted, often outweigh it.", "The remaining notes are on the crystal's structure and ground state.", "The ground state's moments on protactinium are the spins alone, without the orbital moments that spin–orbit coupling brings. The real moments on protactinium, and their order, may be quite different, or they may vanish."]}, "run_times": {"this_property": ["r²SCAN+rVV10 single point with electric field gradients (18 atoms, 96 k-points, spin-polarised): 5.9 min on 16 vCPUs (AMD EPYC).", "r²SCAN+rVV10 single point (18 atoms, 96 k-points, spin-polarised): 14 min on 16 vCPUs (Intel Xeon).", "Together these used 5.4 vCPU-hours."]}}